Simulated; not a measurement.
{"formula": "Y2Cu3Zn", "space_group": "Cm", "property": "orbital make-up of the electronic states", "method": {"name": "r²SCAN, with Löwdin's projections of the states", "program": "our DFT code", "known_error": "In our tests on 61 crystals, our DFT code and VASP agreed within 0.05 eV on a centre and 1 point on a share nine times in ten, but another choice of orbitals often changes a share by 10 to 60% of itself, and typically moves a centre by 0.1 eV, or by 0.3 for an early metal's d and 0.7 for a metal's p."}, "notes": ["Our DFT code projects the states on free atoms' orbitals, made orthogonal by Löwdin's method, and our own script averages over energy, so counts and shares are approximate.", "A shell's centre is the mean energy of the middle 80% of its filled states, over all its element's atoms, and its marks are the means around their 10% and 90% points. Its count includes its share of the bonds, so a formally empty shell has one too.", "In our tests against measurement (in arXiv:1505.05245 and arXiv:2007.11150), r²SCAN put the d states of Zn and Cd 1.6 to 3.2 eV too high.", "Energies are from the Fermi level, and states are counted down to −12 eV, or −17 for Y 4d and Zn 3d. A shell may have gaps between its marks, so its centre is a mean and needn't be a level. Weight in a distant band can pull a mark far out, and the centre too.", "Densities of states are of both spins, and are converged to about 5%, except beside narrow peaks and in dips. Those at the Fermi level are averaged over about 0.1 eV, so beside a steep edge they take in its tail.", "The rest of the states lies in shells that aren't named, such as most elements' outer s, or in no orbital, as between the atoms. Most metals' empty p shells aren't projected on, so their neighbours' counts and shares take in part of that weight.", "The d shell of Y is wide enough to take in part of the neighbours' states, so its weight in the filled states and at the Fermi level can be too high."], "structure": {"cell": {"a": 9.697, "b": 4.311, "c": 6.885, "beta": 131.18}, "sites": [["Y", "2a", 0, 0, 0], ["Y", "2a", 0.0959, 0, 0.5932], ["Cu", "2a", 0.3786, 0, 0.1857], ["Cu", "2a", 0.3875, 0, 0.5813], ["Cu", "2a", 0.7078, 0, 0.0087], ["Zn", "2a", 0.7166, 0, 0.4031]], "relaxed_in": "r²SCAN", "starting_structure": "a calculated one from the Alexandria database"}, "values": {"filled_shells": {"Y 4d": {"electrons_per_atom": 2.4, "centre_eV": -2.18, "lower_mark_eV": -5.0, "upper_mark_eV": -0.2}, "Cu 3d": {"electrons_per_atom": 9.7, "centre_eV": -3.21, "lower_mark_eV": -3.9, "upper_mark_eV": -2.4}, "Zn 3d": {"electrons_per_atom": 9.9, "centre_eV": -7.38, "lower_mark_eV": -7.5, "upper_mark_eV": -7.3}}, "states_at_the_fermi_level_per_eV_per_atom": 0.64, "mean_states_per_eV_per_atom_in_ranges_from_the_fermi_level": {"−1.5 to 0 eV": 0.48, "−0.3 to 0 eV": 0.62, "0 to 0.3 eV": 0.62, "0 to 1.5 eV": 0.69}, "shares_at_the_fermi_level_percent": {"Y 4d": 56, "Cu 3d": 6, "the rest": 37}, "states_at_the_fermi_level_per_eV_per_atom_of_its_element": {"Y 4d": 1.07, "Cu 3d": 0.082, "Zn 3d": 0.01}}, "ground_state": {"method": "r²SCAN", "program": "our DFT code", "energy_above_hull_meV_per_atom": 6, "magnetic_order": "none"}, "notes_on_the_results": {"notes": ["Within 1.5 eV of the Fermi level the density of states, per eV and atom and averaged over about 0.1 eV, is highest (0.88) at +1.15 eV. Within 1.5 eV of the Fermi level it is lowest (0.30) at −1.20 eV."]}, "run_times": {"this_property": ["Our DFT code, r²SCAN single point with density of states (6 atoms, 10×10×10 k-mesh, 18×18×18 k-mesh for the density of states): 99 s on 16 vCPUs (AMD EPYC)."]}}